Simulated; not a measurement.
{"formula": "K2NaBiBr6", "space_group": "P2_1/c", "property": "relaxed structure and formation energy", "method": {"name": "r²SCAN+rVV10", "program": "dft"}, "notes": ["A learned potential took the relaxation's first steps, and DFT finished it. No distortion of lower symmetry was looked for, except any that an order of spins or orbitals brings, so the crystal may be unstable against one.", "The values with spin–orbit coupling rest on a further run, with no atom moved. All the others leave it out. In our tests on four compounds of Pb, formation energies lay 0.12 eV per atom below measured enthalpies on average without the coupling, and 0.03 below with it.", "The hull is built from a list of measured and predicted phases of these elements, in the same method. Most of those were relaxed by a learned potential and then loosely by DFT, which in a few left the potential's cell as it was.", "Without spin–orbit coupling, which lowers free atoms of Tl, Pb, Bi and Po, the cohesive energy is too high.", "A label such as Br1 counts that element's sites, in the structure's order.", "The formation energy is relative to bcc K, bcc Na, rhombohedral Bi and solid Br₂.", "Without spin–orbit coupling, the gap in r²SCAN+rVV10 of a compound of Pb, Bi or Po can be far wider than the real one, as it is in PbTe and Bi₂Te₃.", "With spin–orbit coupling a gap in r²SCAN+rVV10 is usually too narrow, so it needn't be nearer the real one than the gap without."], "structure": {"cell": {"a": 7.415, "b": 8.083, "c": 13.059, "beta": 123.66}, "sites": [["K", "4e", 0.2111, 0.094, 0.7483], ["Na", "2a", 0, 0, 0], ["Bi", "2d", 0.5, 0, 0.5], ["Br", "4e", 0.1252, 0.185, 0.4431], ["Br", "4e", 0.267, 0.6943, 0.4428], ["Br", "4e", 0.3714, 0.0309, 0.2504]], "relaxed_in": "r²SCAN+rVV10", "before_relaxation": {"source": "a calculated one from the Alexandria database", "space_group": "P2_1/c", "cell": {"a": 7.757, "b": 8.192, "c": 13.534, "beta": 124.46}, "sites": [["K", "4e", 0.2187, 0.0805, 0.747], ["Na", "2a", 0, 0, 0], ["Bi", "2d", 0.5, 0, 0.5], ["Br", "4e", 0.142, 0.1913, 0.4438], ["Br", "4e", 0.2555, 0.7043, 0.4406], ["Br", "4e", 0.3697, 0.0349, 0.2545]]}}, "values": {"formation_energy_eV_per_atom": -1.507, "energy_above_hull_meV_per_atom": 12, "cohesive_energy_eV_per_atom": 2.95, "band_gap_eV": 3.77, "gap_is_direct": false, "least_direct_gap_eV": 3.88, "density_g_per_cm3": 4.02, "volume_Å3_per_atom": 32.58, "magnetic_order": "none", "formation_energy_with_spin_orbit_eV_per_atom": -1.467, "band_gap_with_spin_orbit_eV": 2.84, "least_direct_gap_with_spin_orbit_eV": 2.86, "dimensions_of_bonding": 3, "is_polar": false, "nearest_neighbours_Å": {"Bi–Br": 2.86, "Na–Br": 2.89, "K–Br": 3.25}, "neighbours": {"K": "8 Br at 3.25 to 3.82 Å [1 more Br at 4.45 Å]", "Na": "6 Br (2 at 2.89, 2 at 2.93 and 2 at 2.94 Å) [NaBr₆ octahedron]", "Bi": "6 Br (2 at 2.86 and 4 at 2.87 Å) [BiBr₆ octahedron]", "Br1": "1 Bi at 2.87 Å, 1 Na at 2.94 Å and 3 K (1 at 3.26, 1 at 3.45 and 1 at 3.74 Å)", "Br2": "1 Bi at 2.87 Å, 1 Na at 2.93 Å and 3 K (1 at 3.30, 1 at 3.45 and 1 at 3.82 Å)", "Br3": "1 Bi at 2.86 Å, 1 Na at 2.89 Å and 2 K at 3.25 Å"}, "lowest_mixture_of_other_formulas": [{"formula": "K2BiBr5", "space_group": "Pnma", "share_of_atoms": 0.8, "formation_energy_eV_per_atom": -1.449, "structure_is_by_analogy": true}, {"formula": "NaBr", "space_group": "Fm-3m", "share_of_atoms": 0.2, "formation_energy_eV_per_atom": -1.8, "structure_is_from": "the Materials Project"}], "energy_above_that_mixture_meV_per_atom": 12}, "notes_on_the_results": {"notes": ["Through its 6 Br, Na shares corners with 6 Bi. Through its 6 Br, Bi shares corners with 6 Na. That count leaves out K.", "An estimate puts this formula's other structure higher. It rests on a stored DFT result in the DFT code's r²SCAN, shifted by a fit to the scale of the DFT code's r²SCAN+rVV10. Only the shift depends on a structure that a learned potential relaxed.", "No moments survive from a start with parallel spins.", "The band gap is indirect, from a point near k = (0.03, 0.28, −0.42) to the zone-boundary point k = (0.5, 0, 0). The least direct gap lies at the zone-boundary point k = (0.5, 0, 0). Here k is in the reciprocal axes of the conventional cell."], "on_the_method": {"known_error": "On compounds with a large volume per atom in our tests, it missed measured formation enthalpies by 0.06 eV per atom and volumes by 1.7% on average. Its competing phases and elements may have used any of our builds. Put on one zero, their energies agreed within 0.13 meV per atom in nine of ten, but about one magnetic run in fifty ended in another state."}}, "run_times": {"relaxation_and_ground_state": ["The learned potential PET-MAD, first guess at the structure, which DFT may not use (20 atoms): 11 s on 4 vCPUs (AMD EPYC).", "r²SCAN+rVV10 single point, 2 runs (20 atoms): 6 s (75 k-points) and 19 s (18 k-points, spin-polarised) on 16 vCPUs.", "r²SCAN+rVV10 single point (20 atoms, 12 k-points): 9 s on 4 vCPUs (AMD EPYC).", "r²SCAN+rVV10 relaxation (20 atoms, 18 k-points, 5 steps): 11 s on 16 vCPUs (Intel Xeon).", "r²SCAN+rVV10 single point with band energies, 5 runs (20 atoms, 18 k-points): from 10 s (bands at 15 k-points) to 21 s (bands at 70 k-points) on 16 vCPUs (Intel Xeon), summing to 68 s.", "r²SCAN+rVV10+SOC single point with band energies, 2 runs (20 atoms, 12 k-points): 32 s (with a search for the band edges over many further k-points) and 33 s (bands at 13 k-points) on 16 vCPUs (Intel Xeon).", "Together these used 46 vCPU-minutes."]}}